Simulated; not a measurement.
{"formula": "UFeGe", "space_group": "P2_1/m", "property": "altermagnetism and spin splitting", "method": {"name": "r²SCAN", "program": "dft", "known_error": "Its classing of a given order agreed with a second analysis for all 137 antiferromagnets in our tests, so it is as sure as the calculated order and structure."}, "notes": ["These values belong to the calculated collinear order, which may well not be the real one, and another order would have others.", "The values leave out spin–orbit coupling.", "The remaining notes are on the crystal's structure and ground state.", "A partly filled 5f shell has several states in r²SCAN, and a calculation can end in one that is up to 0.1 eV per atom above the lowest, with another gap and another ranking of the magnetic orders. In our tests, r²SCAN's volumes for metals with moments on uranium ran from 4% too small to 7% too large.", "The moments on uranium are the spins alone, without the orbital moment, which opposes the spin and is usually as large or larger. The real moments on uranium, and their order, may be quite different, and in many such metals they vanish.", "DFT can miss strong correlation in the 5f bands of uranium, so the real states at the Fermi level may be quite different.", "r²SCAN can give a metal moments that are too large, or that the real one lacks, and can choose the wrong order."], "caution": "The crystal's structure or ground state is in some doubt; see the notes after the results.", "values": {"is_altermagnet": false, "largest_spin_moment_within_a_sphere_μB": 2.29}, "structure": {"cell": {"a": 6.89, "b": 4.445, "c": 7.06, "beta": 93.71}, "sites": [["U", "2e", 0.1893, 0.25, 0.4816], ["U", "2e", 0.2787, 0.25, 0.9664], ["Fe", "2e", 0.5408, 0.25, 0.6505], ["Fe", "2e", 0.9713, 0.25, 0.2654], ["Ge", "2e", 0.5994, 0.25, 0.2938], ["Ge", "2e", 0.8781, 0.25, 0.8045]], "relaxed_in": "r²SCAN", "starting_structure": "a calculated one from the Materials Project"}, "ground_state": {"method": "r²SCAN", "program": "dft", "energy_above_hull_meV_per_atom": 0, "magnetic_order": "antiferromagnetic", "kind_of_order_is_decided_in_this_method": false}, "notes_on_the_results": {"notes": ["In the calculated order, spins are opposed in all of the Fe2–U1 pairs at 2.07 Å and in all of the Fe1–U1 pairs at 2.63 Å. An element's sites are numbered as they come in the structure. The real crystal's pattern can be another.", "It isn't an altermagnet, since a translation takes one spin's atoms to the other's, which makes the two spins' bands the same at every k-point. None of the orders that were searched is one.", "The remaining notes are on the crystal's structure and ground state.", "The magnetic order is undecided, since the lowest states are too close to rank with confidence.", "In its magnetic order, a distortion strains the crystal by up to 1.3% and shifts atoms by up to 0.05 Å, which is averaged out in the structure that is given."]}}